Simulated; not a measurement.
{"formula": "Y6C3OS2", "space_group": "C2/m", "property": "electric field gradients and quadrupole couplings", "method": {"name": "r²SCAN", "program": "dft", "known_error": "These runs use's own PAW data, which differ from the ground state's."}, "notes": ["The gradients are for atoms at rest. Vzz is the tensor's principal value of largest size. A coupling is the size of eQVzz/h, for the isotope's tabulated quadrupole moment Q (Stone, IAEA, INDC(NDS)-0833, 2021). A site's number counts its element's sites in the structure's order."], "caution": "Some of these results are doubtful; see the notes after them.", "values": {"sites": {"Y1": {"Vzz_1e21_V_per_m2": -1.21, "asymmetry": 0.94}, "Y2": {"Vzz_1e21_V_per_m2": 6.07, "asymmetry": 0.35}, "Y3": {"Vzz_1e21_V_per_m2": -5.35, "asymmetry": 0.21}, "C1": {"Vzz_1e21_V_per_m2": -0.82, "asymmetry": 0.64}, "C2": {"Vzz_1e21_V_per_m2": 0.51, "asymmetry": 0.47}, "O": {"Vzz_1e21_V_per_m2": -0.42, "asymmetry": 0.96, "Vzz_axis": "at 57° to its shortest bond (to Y)", "isotope": "17O", "quadrupole_coupling_size_MHz": 0.258, "highest_NQR_line_MHz": 0.069}, "S": {"Vzz_1e21_V_per_m2": 0.49, "asymmetry": 0.74, "isotope": "33S", "quadrupole_coupling_size_MHz": 0.824, "highest_NQR_line_MHz": 0.448}}}, "structure": {"cell": {"a": 16.231, "b": 3.662, "c": 7.475, "beta": 104.62}, "sites": [["Y", "4i", 0.1558, 0, 0.1048], ["Y", "4i", 0.1683, 0, 0.5591], ["Y", "4i", 0.4929, 0, 0.7526], ["C", "2a", 0, 0, 0], ["C", "4i", 0.3364, 0, 0.6625], ["O", "2c", 0, 0, 0.5], ["S", "4i", 0.3331, 0, 0.1668]], "relaxed_in": "r²SCAN", "starting_structure": "a calculated one from the Alexandria database"}, "ground_state": {"method": "r²SCAN", "program": "dft", "energy_above_hull_meV_per_atom": 64, "magnetic_order": "none"}, "notes_on_the_results": {"notes": ["By Löwdin's projections in the DFT code, O's p orbital along the axis of Vzz holds 1.68 electrons, and the two across it 1.67 each on average. These counts move charge from anions to cations, so they compare only between sites with like neighbours, and to about 0.03 electron. In our tests an imbalance of under 0.2 electron followed the gradient poorly.", "At Y1, Y2, Y3, C1, C2 and S, a coarser mesh of k-points may change the gradient by up to a quarter, or by 0.04 × 10²¹ V/m² where it is small.", "Where the asymmetry is near 1, Vzz's sign and axis say little.", "The remaining notes are on the crystal's structure and ground state.", "The ground state's bands, in r²SCAN, touch or overlap only slightly, and that functional can close a real gap."]}, "run_times": {"this_property": ["r²SCAN single point with electric field gradients (12 atoms, 972 k-points): 1.8 min on 4 vCPUs (Intel Xeon).", "r²SCAN single point with electric field gradients on a coarser k-mesh as a check (12 atoms, 441 k-points): 31 s on 4 vCPUs (Intel Xeon).", "r²SCAN single point (12 atoms, 441 k-points): 13 s on 16 vCPUs (AMD EPYC).", "Together these used 13 vCPU-minutes."]}}